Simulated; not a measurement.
{"formula": "KBa2Ga2F11", "space_group": "I4/mmm", "property": "spin–orbit splittings at the band edges", "method": {"name": "r²SCAN with spin–orbit coupling", "program": "dft", "known_error": "In our tests on 11 semiconductors with no atom heavier than tellurium, r²SCAN's split-off energies were typically 5% under the measured ones (in Carrier and Wei, arXiv:cond-mat/0403409), while its gaps are usually too narrow, and its spin splittings have had only one test against measurement (Sakano et al., arXiv:1205.3005)."}, "notes": ["The bands, and so the gap, were made self-consistent with spin–orbit coupling, with no atom moved.", "The crystal has an inversion, which with time reversal keeps every level twofold, so no band's spins are split.", "Coordinates of k are in the reciprocal axes of the conventional cell.", "The remaining notes are on the crystal's structure and ground state.", "The gap of a halide in r²SCAN is typically 25 to 35% too narrow, by our tests."], "values": {"r²SCAN_gap_without_the_coupling_eV": 7.33, "r²SCAN_gap_with_the_coupling_eV": 7.33, "valence_top_at": "zone-boundary point k = (0, 0, 1)", "conduction_bottom_at": "Γ", "valence_spin_splitting_meV": 0, "valence_spin_splitting_coefficient_α_eV_Å": 0, "conduction_spin_splitting_meV": 0, "conduction_spin_splitting_coefficient_α_eV_Å": 0}, "structure": {"cell": {"a": 5.84, "c": 15.295}, "sites": [["K", "2a", 0, 0, 0], ["Ba", "4d", 0, 0.5, 0.25], ["Ga", "4e", 0, 0, 0.3785], ["F", "2b", 0, 0, 0.5], ["F", "4e", 0, 0, 0.2525], ["F", "16m", 0.228, 0.228, 0.3708]], "relaxed_in": "r²SCAN", "starting_structure": "a calculated one, made by putting other elements into a structure from the Materials Project or the Crystallography Open Database and relaxing it with the learned potential PET-OMat"}, "ground_state": {"method": "r²SCAN", "program": "dft", "energy_above_hull_meV_per_atom": 11, "magnetic_order": "none"}, "notes_on_the_results": {"notes": ["Without the coupling, neither edge is a threefold level that lies clear of the other bands, so no split-off energy is given."]}, "run_times": {"this_property": ["r²SCAN+SOC single point with band energies (16 atoms, 32 k-points, with a search for the band edges over many further k-points): 8 s on 16 vCPUs (AMD EPYC)."]}}